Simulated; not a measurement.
{"formula": "Cs4Ce3USe8", "space_group": "R-3m", "property": "electric field gradients and quadrupole couplings", "method": {"name": "r²SCAN+rVV10", "program": "dft", "known_error": "In our tests on 74 crystals, none a known magnet or with a U, 83 quadrupole couplings lay typically 10% from the measured ones, but small ones can be far off, and in four salts with nearly degenerate d orbitals Fe's Mössbauer splittings were mostly 1.6 to 3 times too large."}, "notes": ["The gradients are for atoms at rest. Vzz is the tensor's principal value of largest size. A coupling is the size of eQVzz/h, for the isotope's tabulated quadrupole moment Q (Stone, IAEA, INDC(NDS)-0833, 2021). A site's number counts its element's sites in the structure's order.", "Spin–orbit coupling is left out, which can move the gradients at and beside Ce and U. In our tests it moved some heavy elements' by next to nothing, and Bi's in Bi₂Se₃ by over half.", "The gradients are those of the magnetic state, whose order, uneven filling of the orbitals or slight distortion can give a site a gradient or an asymmetry that the structure's symmetry forbids. Where it makes a site's atoms differ, the largest is given. An NQR line leaves out the hyperfine field of that order, which would split it.", "The remaining notes are on the crystal's structure and ground state.", "r²SCAN leaves the 4f electron of trivalent Ce at the Fermi level, which can make an insulator a metal. A partly filled 4f shell has several states in r²SCAN, and a calculation can end in one that is up to 0.1 eV per atom above the lowest.", "A partly filled 5f shell has several states in r²SCAN, and a calculation can end in one that is up to 0.1 eV per atom above the lowest, with another gap and another ranking of the magnetic orders.", "The ground state's moments on uranium are the spins alone, without the orbital moments that spin–orbit coupling brings. The real moments on uranium, and their order, may be quite different, or they may vanish.", "r²SCAN puts the filled 5f levels of uranium too high and the empty ones too low, so the real gap may be much wider than r²SCAN's.", "r²SCAN+rVV10 can choose the wrong magnetic order, or give one to a crystal that really has none."], "caution": "The crystal's structure or ground state is in some doubt; see the notes after the results.", "values": {"sites": {"Cs1": {"Vzz_1e21_V_per_m2": -12.0, "asymmetry": 0.0, "Vzz_axis": "along c", "isotope": "133Cs", "quadrupole_coupling_size_MHz": 0.996, "highest_NQR_line_MHz": 0.213}, "Cs2": {"Vzz_1e21_V_per_m2": -12.4, "asymmetry": 0.0, "Vzz_axis": "along c", "isotope": "133Cs", "quadrupole_coupling_size_MHz": 1.03, "highest_NQR_line_MHz": 0.221}, "Ce": {"Vzz_1e21_V_per_m2": null}, "U": {"Vzz_1e21_V_per_m2": null}, "Se1": {"Vzz_1e21_V_per_m2": 0.46, "asymmetry": 0.0}, "Se2": {"Vzz_1e21_V_per_m2": 0.24, "asymmetry": 0.72}}}, "structure": {"cell": {"a": 8.792, "c": 24.951}, "sites": [["Cs", "3a", 0, 0, 0], ["Cs", "9e", 0.5, 0, 0], ["Ce", "9d", 0.5, 0, 0.5], ["U", "3b", 0, 0, 0.5], ["Se", "6c", 0, 0, 0.2306], ["Se", "18h", 0.1655, 0.8345, 0.5637]], "relaxed_in": "r²SCAN+rVV10", "starting_structure": "a calculated one from the Alexandria database"}, "ground_state": {"method": "r²SCAN+rVV10", "program": "dft", "energy_above_hull_meV_per_atom": 0, "magnetic_order": "ferromagnetic", "kind_of_order_is_decided_in_this_method": false}, "notes_on_the_results": {"notes": ["In 10²¹ V/m², Vzz comes out as +3.74 (asymmetry 0.05) at Ce and +6.93 (asymmetry 0.00) at U. That isn't given as a value, since the f shell may be partly filled, and this calculation can't be relied on for which of its orbitals are filled.", "The remaining notes are on the crystal's structure and ground state.", "The magnetic order is undecided, since the lowest states are too close to rank with confidence.", "The gap depends on the order: in r²SCAN+rVV10 and on the same k-points, another state, with opposed spins and no net moment, has a gap that is 0.09 eV wider."]}, "run_times": {"this_property": ["r²SCAN+rVV10 single point with electric field gradients (16 atoms, 98 k-points, spin-polarised): 7.3 min on 16 vCPUs (Intel Xeon)."]}}